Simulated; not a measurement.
{"formula": "Ba4Pd", "space_group": "I4/mmm", "property": "plasma frequency and Fermi velocity", "method": {"name": "r²SCAN+rVV10", "program": "The DFT code and BoltzTraP2 26.3.1", "known_error": "In our tests on 28 metals, its plasma frequencies missed the measured ones by 13% in the median and were mostly too high, most of all in the magnets Fe and FeSn, at 1.7 and 2.6 times the measured."}, "notes": ["BoltzTraP2 interpolated the bands from 528 irreducible k-points. The sums over the Fermi surface are at 300 K, without spin–orbit coupling. The plasma frequency is Drude's, unscreened. All electrons are taken to have one mean free path λ, which isn't calculated. Correlations that make electrons heavier are left out."], "caution": "The crystal's structure or ground state is in some doubt; see the notes after the results.", "structure": {"cell": {"a": 6.372, "c": 13.081}, "sites": [["Ba", "4c", 0, 0.5, 0], ["Ba", "4e", 0, 0, 0.2375], ["Pd", "2a", 0, 0, 0]], "relaxed_in": "r²SCAN+rVV10", "starting_structure": "a calculated one from the Open Quantum Materials Database"}, "values": {"plasma_frequency_eV": 1.99, "rms_fermi_velocity_1e5_m_per_s": 3.69, "resistivity_times_mean_free_path_1e-16_ohm_m2": 48.1, "lowest_plasma_frequency_eV": 1.79, "highest_plasma_frequency_eV": 2.34, "resistivity_times_mean_free_path_along_best_axis_1e-16_ohm_m2": 34.2, "resistivity_times_mean_free_path_along_worst_axis_1e-16_ohm_m2": 60.3}, "ground_state": {"method": "r²SCAN+rVV10", "program": "dft", "energy_above_hull_meV_per_atom": 8, "magnetic_order": "none"}, "notes_on_the_results": {"notes": ["The plasma frequency is 1.79 eV in the ab plane and 2.34 along c, with a root mean square of 1.99. On their own k-mesh, these sums have 0.59 states per eV and atom at the Fermi level.", "The resistivity times λ is 60.3 × 10⁻¹⁶ Ω m² in the ab plane and 34.2 along c, with a harmonic mean of 48.1.", "The remaining notes are on the crystal's structure and ground state.", "The crystal lies 8 meV per atom above another structure of this formula, one built by analogy with a form of PdCl₄, in space group C2/c."]}, "run_times": {"this_property": ["r²SCAN+rVV10 single point with band energies, 2 runs (5 atoms, 200 k-points): 12 s (bands at 38 k-points) and 16 s (bands at 89 k-points) on 4 vCPUs (AMD EPYC).", "r²SCAN+rVV10 single point with band energies, 5 runs (5 atoms, 200 k-points): from 9 s (bands at 183 k-points) to 13 s (bands at 528 k-points) on 16 vCPUs (AMD EPYC), summing to 54 s.", "BoltzTraP2, band interpolation and Boltzmann transport, 4 runs (5 atoms, 4 bands): from 3 s (38 irreducible k-points) to 3 s (528 irreducible k-points) on 4 vCPUs (AMD EPYC), summing to 12 s.", "Together these used 17 vCPU-minutes."]}}